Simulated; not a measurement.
{"formula": "Zr5Ru6Sn", "space_group": "Immm", "property": "electric field gradients and quadrupole couplings", "method": {"name": "r²SCAN", "program": "dft", "known_error": "In our tests on 74 crystals, 83 quadrupole couplings of various elements lay typically 10% from the measured ones, and within 25% four times in five, though small ones can be far off."}, "notes": ["The gradients are for atoms at rest. Vzz is the tensor's principal value of largest size. A coupling is the size of eQVzz/h, for the isotope's tabulated quadrupole moment Q (Stone, IAEA, INDC(NDS)-0833, 2021). A site's number counts its element's sites in the structure's order.", "Spin–orbit coupling is left out, which can move the gradients at and beside Sn. In our tests it moved some heavy elements' by next to nothing, and Bi's in Bi₂Se₃ by over half."], "caution": "Some of these results are doubtful; see the notes after them.", "structure": {"cell": {"a": 4.589, "b": 6.499, "c": 13.792}, "sites": [["Zr", "2a", 0, 0, 0], ["Zr", "4i", 0, 0, 0.3389], ["Zr", "4j", 0.5, 0, 0.1687], ["Ru", "4h", 0, 0.2559, 0.5], ["Ru", "8l", 0, 0.2477, 0.1678], ["Sn", "2d", 0.5, 0, 0.5]], "relaxed_in": "r²SCAN", "starting_structure": "a guess, made by putting other elements into another crystal's structure, and relaxing or resizing it with learned potentials"}, "values": {"sites": {"Zr1": {"Vzz_1e21_V_per_m2": 5.43, "asymmetry": 0.77, "isotope": "91Zr", "quadrupole_coupling_size_MHz": 23.1, "highest_NQR_line_MHz": 6.34}, "Zr2": {"Vzz_1e21_V_per_m2": 1.91, "asymmetry": 0.95, "isotope": "91Zr", "quadrupole_coupling_size_MHz": 8.12, "highest_NQR_line_MHz": 2.17}, "Zr3": {"Vzz_1e21_V_per_m2": 0.4, "asymmetry": 0.2, "isotope": "91Zr", "quadrupole_coupling_size_MHz": 1.69, "highest_NQR_line_MHz": 0.504}, "Ru1": {"Vzz_1e21_V_per_m2": 1.59, "asymmetry": 0.88, "Vzz_axis": "along c", "isotope": "101Ru", "quadrupole_coupling_size_MHz": 17.7, "highest_NQR_line_MHz": 4.78}, "Ru2": {"Vzz_1e21_V_per_m2": -1.42, "asymmetry": 0.21, "Vzz_axis": "at 85° to its shortest bond (to Zr)", "isotope": "101Ru", "quadrupole_coupling_size_MHz": 15.8, "highest_NQR_line_MHz": 4.7}, "Sn": {"Vzz_1e21_V_per_m2": 2.12, "asymmetry": 0.27}}}, "ground_state": {"method": "r²SCAN", "program": "dft", "energy_above_hull_meV_per_atom": 12, "magnetic_order": "none"}, "notes_on_the_results": {"notes": ["By Löwdin's projections, Ru1's d orbitals hold 7.50 electrons, and dxy + dx²−y² − (dxz + dyz)/2 − dz² is +0.01, with z along the axis of Vzz; Ru2's d orbitals hold 7.44 electrons, and dxy + dx²−y² − (dxz + dyz)/2 − dz² is −0.01, with z along the axis of Vzz. These counts move charge from anions to cations, so they compare only between sites with like neighbours, and to about 0.03 electron. A positive imbalance makes Vzz more positive, but uneven p orbitals, which aren't counted, often outweigh it.", "At Zr1, Zr2, Zr3 and Sn, a coarser mesh of k-points may change the gradient by up to a quarter, or by 0.04 × 10²¹ V/m² where it is small.", "Where the asymmetry is near 1, Vzz's sign and axis say little."]}, "run_times": {"this_property": ["r²SCAN single point with electric field gradients, 2 runs (12 atoms): 11 s (480 k-points) and 16 s (960 k-points) on 16 vCPUs (AMD EPYC).", "r²SCAN single point (12 atoms, 480 k-points): 14 s on 16 vCPUs (AMD EPYC).", "Together these used 11 vCPU-minutes."]}}